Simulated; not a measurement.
{"property": "core-level binding energies and their shifts (XPS)", "surface": "Si(100)-(2×1), with one OH and one H on each dimer, and every OH on the same side of the row", "species": "MeCHO (acetaldehyde), after a reaction on the surface. Its O is bonded to 1 Si of the surface; 1 of its C is bonded to 1 Si of the surface. It has gone into one of the slab's bonds. Within the slab 1 Si–Si bond opened.", "structure_from": "r²SCAN+rVV10 in our DFT code relaxed it, after a search with a learned potential. That search was for the whole adsorbate and met this product on the way, so other products may lie lower, and the barrier to it wasn't calculated. In that functional it lies at -1.79 eV from the clean slab and the free adsorbate.", "series": ["Core levels of the products of the adsorption of aldehydes and ketones on Si(100)-(2×1), with one OH and one H on each dimer, and every OH on the same side of the row, changing the groups on the carbonyl", "Core levels of the products of the adsorption of MeCHO on Si(100), changing how the surface is ended"], "slab": "The slab was cut from the bulk crystal, with 7 atomic layers and an H-capped back. The lowest 2 layers and their H are held. The best arrangements from annealing with the learned potential PET-MAD-S were at most 0.01 eV lower in DFT. Here its cell has 56 Si, 28 H, 5 O and 2 C in all, on 1.18 nm², which makes 0.85 of the added species per nm². The clean face is metastable, as a rearranged form of a slab of 84 atoms lies about 0.8 eV lower in r²SCAN+rVV10.", "definition": "A binding energy is the energy that takes one electron out of that atom's core shell, with the other electrons relaxed and the nuclei held, as in the main line of an X-ray photoelectron spectrum (XPS). It counts from the clean face's vacuum level, with the substrate's own lines held where they are on the clean face, as spectra are aligned in practice. A measured spectrum counts from the sample's Fermi level, and so lies several eV lower, so it's the distances between the lines here, the substrate's included, that compare with one. A shift is this line less the other, so that a positive one is a higher binding energy. Its initial-state part is the change in the depth of the shell's Kohn–Sham level without a hole, and its final-state part is the rest, which is negative where the hole is better screened. Satellites, multiplets and vibrations are left out.", "method": "Plane-wave PAW DFT in VASP 6.6.1, in r²SCAN, HSE06 and PBEsol, all on that one structure, with a cutoff of 450 eV, real-space projectors, Gaussian smearing of 0.05 eV, a shifted 2×2 mesh, and the Coulomb kernel cut off across the vacuum. The PAW files are Si_GW, H, O and C. Each energy is the difference of two self-consistent total energies, with and without the hole (ΔSCF). The hole is spherical and has no spin, and the rest of the core is frozen. The runs have no spin. The electron leaves the slab. Our own classical correction turns the thin slab, with a hole in every cell, into a thick solid with one hole. It treats the hole as a charge in a layered dielectric (after Komsa and Pasquarello, Phys. Rev. Lett. 110, 095505, 2013), whose permittivity is the slab's own answer to a field in r²SCAN. With a hole the bands' fillings are held, with few or no empty bands, so VASP's warnings of too few bands and of their order are expected. The energy is minimised until a step gains under 3 meV, or for at most 16 steps (twice, if those still gain over 30), in PBEsol from the ground state's orbitals, and then in each other functional from the last one's. That aims at the state which grows out of the ground state, though where the hole pulls an empty level down, electrons can drift into it. HSE06 took one point of that mesh, plus r²SCAN's change from there to the whole mesh. Charges are Bader's, from critic2, and count the hole's own. They're only a rough guide to a shift, since a hole makes its atom's basin swell, and the border between two atoms of one element moves easily. So a species' gain of Bader electrons overstates what the hole draws from the slab, most of all where its atom is bonded to the surface. A bond here is a distance within about 0.4 Å of the sum of two covalent radii.", "scale": "The calculation gives only differences, so each functional is made to match one measured line of each element, which no shift depends on: O 1s at 539.9 eV in H2O gas (as given by Ozaki et al., 2016); C 1s at 290.84 eV in CH4 gas (as given by Wang and Chong, 2025); Si 2p3/2 at 107.1 eV in SiH4 gas (our estimate from the 107.3 eV that Ozaki et al., 2016 give for Si 2p, which we take for the doublet's centre).", "known_errors": "Our lab check was on bare and ended faces of Si, Ge, diamond and SiC, small organic molecules on Si and Ge, and bare III–V faces. r²SCAN missed 31 measured shifts between two lines of one element in one sample by 0.12 eV on average, or 25% of their mean size (HSE06 by 0.12 eV and PBEsol by 0.14 eV), and by 0.6 at most, and had the right sign in 24 of the 25 of 0.2 eV or more. It missed 6 distances between lines of unlike elements by 0.17 eV on average, or 0.06% (HSE06 by 0.16 eV and PBEsol by 0.24 eV), and by 0.3 at most. In a change of those from one species or surface to another it missed by 0.23 eV, or 25% of the changes' mean size. That met our own marks. On the molecules by which we chose the PAW files, r²SCAN's shifts differed on average from those of all-electron PySCF, whose whole core relaxes, by 0.03 eV for O (2%; 8 molecules; 0.05 eV in the final-state part alone), 0.05 eV for C (1%; 10 molecules; 0.03 eV in the final-state part alone) and 0.18 eV for Si (7%; 6 molecules; 0.11 eV in the final-state part alone). In tests on a few insulators and semiconductors, a line moved by 0.03 eV on average and 0.16 at most with the holes twice as far apart, at the same coverage (21 holes, in PBEsol); by 0.03 eV on average and 0.10 at most with a thicker slab (9 holes, in PBEsol); by 0.01 eV on average and 0.08 at most with a finer k-mesh (15 holes, in PBEsol); by 0.03 eV on average and 0.13 at most with a cutoff of 600 eV and exact projectors (9 holes, in r²SCAN). No shift of a surface species from a free molecule was checked against measurements, and such a one also has the error of the face's vacuum level. The lines are for this coverage, and include the field of the species in the other cells. In three PBEsol tests outside metals, a quarter of the coverage moved a line by 0.14 to 0.37 eV, or 14 to 27% of the species' change to the vacuum level. A line also depends on its structure: bonds 0.02 Å shorter moved one molecule's Hf 4f by 0.22 eV.", "substrate": {"about": "Its own lines are of a hole on one atom near the clean slab's middle, which is only 6 Å under its outermost atoms, moved by their initial-state shifts to the mean of that element's atoms there.", "binding_energy_eV": {"Si 2p3/2": {"r²SCAN": 103.57, "HSE06": 103.68, "PBEsol": 103.71}}, "standard_deviation_of_those_atoms'_levels_in_r²SCAN_eV": {"Si": 0.15}, "electronic_permittivity_in_the_slab's_middle_in_r²SCAN": 11.2, "change_of_the_vacuum_level_from_the_clean_face's_in_r²SCAN_eV": -0.16}, "lines": [{"line": "O 1s", "atom": "O1", "which_is": "O in C2H4O, bonded to C, and to Si of the surface", "atoms_like_it_with_itself": 1, "bond_lengths_ang": {"C": [1.43], "surface Si": [1.64]}, "height_over_the_clean_face's_outermost_heavy_atom_ang": -0.4, "binding_energy_eV": {"r²SCAN": 536.11, "HSE06": 536.08, "PBEsol": 536.18}, "shifts": [{"from": "free MeCHO's O bonded to C", "eV": {"r²SCAN": -2.34, "HSE06": -2.38, "PBEsol": -2.38}, "initial-state_part_in_r²SCAN_eV": 0.3, "final-state_part_in_r²SCAN_eV": -2.64}], "in_r²SCAN": {"bader_charge_without_and_with_the_hole_e": [-1.4, -0.82], "species'_gain_of_bader_electrons_with_the_hole": 0.32, "correction_for_the_hole's_images_already_included_eV": 2.57}}, {"line": "C 1s", "atom": "C2", "which_is": "C in C2H4O, bonded to H, O and C, and to Si of the surface", "atoms_like_it_with_itself": 1, "bond_lengths_ang": {"H": [1.1], "O": [1.43], "C": [1.52], "surface Si": [1.93]}, "height_over_the_clean_face's_outermost_heavy_atom_ang": 0.0, "binding_energy_eV": {"r²SCAN": 290.21, "HSE06": 290.28, "PBEsol": 290.23}, "shifts": [{"from": "free MeCHO's C bonded to H, O and C", "eV": {"r²SCAN": -3.85, "HSE06": -3.88, "PBEsol": -3.79}, "initial-state_part_in_r²SCAN_eV": -0.83, "final-state_part_in_r²SCAN_eV": -3.02}], "in_r²SCAN": {"bader_charge_without_and_with_the_hole_e": [-0.14, -0.82], "species'_gain_of_bader_electrons_with_the_hole": 0.36, "correction_for_the_hole's_images_already_included_eV": 2.65}}, {"line": "C 1s", "atom": "C3", "which_is": "C in C2H4O, bonded to 3 H and C", "atoms_like_it_with_itself": 1, "bond_lengths_ang": {"H": [1.09, 1.09, 1.09], "C": [1.52]}, "height_over_the_clean_face's_outermost_heavy_atom_ang": 1.3, "binding_energy_eV": {"r²SCAN": 289.36, "HSE06": 289.37, "PBEsol": 289.34}, "shifts": [{"from": "free MeCHO's C bonded to 3 H and C", "eV": {"r²SCAN": -2.12, "HSE06": -2.12, "PBEsol": -2.14}, "initial-state_part_in_r²SCAN_eV": -0.3, "final-state_part_in_r²SCAN_eV": -1.82}], "in_r²SCAN": {"bader_charge_without_and_with_the_hole_e": [-0.01, -1.1], "species'_gain_of_bader_electrons_with_the_hole": 0.22, "correction_for_the_hole's_images_already_included_eV": 2.94}}, {"line": "Si 2p3/2", "atom": "Si4", "which_is": "surface Si bonded to O and 2 Si, and to O of the species", "atoms_like_it_with_itself": 1, "bond_lengths_ang": {"O": [1.65], "Si": [2.33, 2.37], "species O": [1.64]}, "height_over_the_clean_face's_outermost_heavy_atom_ang": -1.4, "binding_energy_eV": {"r²SCAN": 105.21, "HSE06": 105.3, "PBEsol": 105.17}, "shifts": [{"from": "the substrate's own line", "eV": {"r²SCAN": 1.64, "HSE06": 1.62, "PBEsol": 1.46}, "initial-state_part_in_r²SCAN_eV": 0.88, "final-state_part_in_r²SCAN_eV": 0.76}], "in_r²SCAN": {"bader_charge_without_and_with_the_hole_e": [1.61, 0.88], "correction_for_the_hole's_images_already_included_eV": 2.39}}, {"line": "Si 2p3/2", "atom": "Si5", "which_is": "surface Si bonded to H and 2 Si, and to C of the species", "atoms_like_it_with_itself": 1, "bond_lengths_ang": {"H": [1.5], "Si": [2.34, 2.36], "species C": [1.93]}, "height_over_the_clean_face's_outermost_heavy_atom_ang": -1.4, "binding_energy_eV": {"r²SCAN": 103.95, "HSE06": 104.04, "PBEsol": 104.01}, "shifts": [{"from": "the substrate's own line", "eV": {"r²SCAN": 0.38, "HSE06": 0.36, "PBEsol": 0.3}, "initial-state_part_in_r²SCAN_eV": -0.1, "final-state_part_in_r²SCAN_eV": 0.48}], "in_r²SCAN": {"bader_charge_without_and_with_the_hole_e": [1.27, -0.03], "correction_for_the_hole's_images_already_included_eV": 2.42}}], "agreement_of_the_functionals": {"shifts_whose_sign_they_agree_on": 5, "shifts_whose_sign_they_disagree_on": 0, "their_mean_span": "0.09 eV, or 4% of the shifts' mean size"}, "clean_face's_top_atoms'_binding_energies_in_r²SCAN_eV": ["O bonded to H and Si, 0.0 Å deep: 536.60", "Si bonded to O and 3 Si, 1.5 Å deep: 104.55", "Si bonded to H and 3 Si, 1.5 Å deep: 103.77", "Si bonded to 4 Si, 2.8 Å deep: 103.48"], "structure": {"about": "In Å, with z along the outward normal. The atoms with lines are numbered, and the rest of the species and the slab's nearest atoms follow.", "cell_ang": [[10.872, 0.0, 0.0], [0.0, 10.872, 0.0], [0.0, 0.0, 23.0]], "atoms": ["O1 0.00 0.00 0.00", "C2 1.31 -0.46 0.35", "C3 1.18 -1.26 1.64", "Si4 -0.65 1.08 -1.06", "Si5 2.14 -1.50 -1.04", "H 0.56 -2.15 1.48", "H 0.71 -0.65 2.41", "H 2.16 -1.58 1.99", "H 1.95 0.42 0.54", "H 3.09 -2.43 -0.37", "O -1.68 2.05 -0.21", "H -1.30 2.77 0.30", "Si -2.01 -0.22 -2.43", "Si 3.44 -0.11 -2.41", "Si 0.68 -2.82 -2.34", "Si 0.79 2.47 -2.34", "H -0.82 -4.10 0.25", "H 4.69 1.32 0.23", "H -2.81 -1.05 0.86", "Si 4.32 1.70 -1.17", "O 2.12 3.84 0.39", "Si 2.60 3.41 -1.15", "Si -1.15 -3.73 -1.16"]}, "run_times": ["the ground state of a slab in VASP, in PBEsol and then r²SCAN, with its answer to a field (91 atoms): 434 s on 16 vCPUs (AMD EPYC).", "the ground state of a slab in VASP, in PBEsol and then r²SCAN and then HSE06 (91 atoms): 595 s on 16 vCPUs (AMD EPYC).", "a core hole of a slab in VASP, in PBEsol and then r²SCAN, 5 runs (91 atoms): 194 to 341 s each on 16 vCPUs (AMD EPYC).", "a core hole of a slab in VASP, in PBEsol and then r²SCAN and then HSE06, 5 runs (91 atoms): 323 to 424 s each on 16 vCPUs (AMD EPYC)."]}